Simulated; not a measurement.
{"formula": "Fe2AlO4", "space_group": "P4_122", "property": "relaxed structure and formation energy", "method": {"name": "r²SCAN+U (U = 2.5 eV on Fe)", "program": "dft", "known_error": "On oxides and halides with a U in our tests, it missed measured formation enthalpies by 0.03 eV per atom and volumes by 1% on average. Its competing phases and elements may have used any of our builds. Put on one zero, their energies agreed within 0.13 meV per atom in nine of ten, but about one magnetic run in fifty ended in another state."}, "notes": ["A learned potential took the relaxation's first steps, and DFT finished it. No distortion of lower symmetry was looked for, except any that an order of spins or orbitals brings, so the crystal may be unstable against one.", "The hull is built from a list of measured and predicted phases of these elements, in the same method. Most of those were relaxed by a learned potential and then loosely by DFT, which in a few left the potential's cell as it was.", "The energies of the metals with a U, and of O₂, F₂ and Cl₂, each have a shift that is fitted to measured formation enthalpies.", "A label such as Fe1 counts that element's sites, in the structure's order.", "The formation energy is relative to Fe's fitted energy, fcc Al and O₂'s fitted energy.", "In our tests on oxides, the gap in r²SCAN with a U missed measured ones by 0.5 eV on average, and was about as often too wide as too narrow.", "r²SCAN+U can choose the wrong magnetic order, or give one to a crystal that really has none."], "caution": "Some of these results are doubtful; see the notes after them.", "values": {"formation_energy_eV_per_atom": -2.243, "energy_above_hull_meV_per_atom": 12, "band_gap_eV": 0.76, "gap_is_direct": false, "least_direct_gap_eV": 2.12, "density_g_per_cm3": 4.67, "volume_Å3_per_atom": 10.29, "magnetic_order": "ferrimagnetic", "kind_of_order_is_decided_in_this_method": true, "net_moment_μB_per_formula_unit": 1.0, "dimensions_of_bonding": 3, "is_polar": false, "nearest_neighbours_Å": {"Al–O": 1.91, "Fe–O": 2.0}, "neighbours": {"Fe1": "6 O (4 at 2.03 and 2 at 2.04 Å) [FeO₆ octahedron, angles 80 to 101°]", "Fe2": "4 O at 2.00 Å [FeO₄ tetrahedron, angles 106 to 113°]", "Al": "6 O (2 at 1.91, 2 at 1.92 and 2 at 1.93 Å) [AlO₆ octahedron, angles 82 to 97°]", "O1": "1 Al at 1.93 Å and 3 Fe (1 at 2.00, 1 at 2.03 and 1 at 2.04 Å)", "O2": "2 Al at 1.91 and 1.92 Å and 2 Fe at 2.00 and 2.03 Å"}, "shortest_distances_of_other_pairs_Å": {"Al–Al": 2.88, "Fe–Al": 2.93, "Fe–Fe": 2.98}, "lowest_mixture_of_other_formulas": [{"formula": "Fe3O4", "space_group": "Imma", "share_of_atoms": 0.5, "formation_energy_eV_per_atom": -1.65, "structure_is_from": "the Materials Project"}, {"formula": "FeAl2O4", "space_group": "I4_1/amd", "share_of_atoms": 0.5, "formation_energy_eV_per_atom": -2.86, "structure_is_from": "the Materials Project"}], "energy_above_that_mixture_meV_per_atom": 12}, "structure": {"cell": {"a": 5.938, "c": 8.173}, "sites": [["Fe", "4a", 0, 0.2588, 0], ["Fe", "4c", 0.2499, 0.2499, 0.375], ["Al", "4b", 0.5, 0.2579, 0], ["O", "8d", 0.037, 0.2617, 0.7528], ["O", "8d", 0.2631, 0.4764, 0.983]], "relaxed_in": "r²SCAN+U (U = 2.5 eV on Fe)", "before_relaxation": {"source": "a calculated one from the Open Quantum Materials Database", "space_group": "P4_122", "cell": {"a": 5.907, "c": 8.219}, "sites": [["Fe", "4a", 0, 0.2594, 0], ["Fe", "4c", 0.2489, 0.2489, 0.375], ["Al", "4b", 0.5, 0.2583, 0], ["O", "8d", 0.0372, 0.2615, 0.7537], ["O", "8d", 0.2629, 0.479, 0.982]]}}, "notes_on_the_results": {"notes": ["Through its 6 O, Fe1 shares edges with 2 Fe and 4 Al, and corners with 6 Fe (Fe–O–Fe 115 to 121°). Through its 4 O, Fe2 shares corners with 6 Fe (Fe–O–Fe 115 to 121°) and 6 Al. Through its 6 O, Al shares edges with 4 Fe and 2 Al, and corners with 6 Fe.", "Another structure of this formula, one from the Materials Project in space group Imma, lies 45 meV per atom above the crystal.", "Another structure of this formula, one from the Materials Project in space group Fd-3m, lies 51 meV per atom above the crystal.", "Occupations of the d shells' natural orbitals, out of 1 for each spin, with U = 2.5 eV on Fe: Fe1, majority 1.00 × 3, 0.99 × 2 and minority 0.28 × 2, 0.09, 0.07 × 2; Fe2, majority 1.00, 0.99 × 4 and minority 0.99, 0.10, 0.08, 0.07, 0.04.", "The electrons with a U may settle in several states, and this is the lowest that a search found in this cell.", "The band gap runs from the top of the valence bands at a point near k = (0.5, 0.5, 0.17) in the majority spin to the bottom of the conduction bands at Γ in the other. The least direct gap within one spin lies at Γ. Here k is in the reciprocal axes of the conventional cell."]}, "run_times": {"relaxation_and_ground_state": ["The learned potential PET-OMat, first guess at the structure, which DFT may not use (28 atoms): 14 s on 4 vCPUs (Intel Xeon).", "r²SCAN+U single point, 7 runs (28 atoms, spin-polarised): from 16 s (36 k-points, light settings) to 30 s (36 k-points) on 4 vCPUs (AMD EPYC), summing to 2.6 min.", "r²SCAN+U single point, 32 runs (spin-polarised): from 14 s (28 atoms, 64 k-points, light settings) to 32 s (28 atoms, 256 k-points) on 16 vCPUs, summing to 12 min.", "r²SCAN+U search for the lowest filling of the orbitals, 2 runs (28 atoms, 8 k-points, spin-polarised, light settings): 17 to 53 s each on 4 vCPUs (AMD EPYC).", "r²SCAN+U relaxation, 2 runs (28 atoms, 64 k-points, spin-polarised): 30 s (6 steps) and 30 s (5 steps) on 16 vCPUs.", "r²SCAN+U single point (28 atoms, 64 k-points, light settings): 17 s on 4 vCPUs (AMD EPYC).", "r²SCAN+U single point with band energies, 2 runs (28 atoms, 150 k-points, spin-polarised): 23 s (bands at 9 k-points) and 41 s (bands at 67 k-points) on 16 vCPUs (AMD EPYC).", "Together these used 4.0 vCPU-hours."]}}